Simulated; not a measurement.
{"formula": "Nb6Ir7Al16", "space_group": "Fm-3m", "property": "optical response and colour of a metal", "method": {"name": "r²SCAN", "program": "dft", "known_error": "In our tests on 21 metals, its reflectance near 633 nm missed the measured one by 4 percentage points in the median, but by 19 to 28 in copper, TiN and AuAl₂, and in an earlier test by 38 in VN."}, "notes": ["The spectrum is that of independent particles, without local fields or spin–orbit coupling. The free electrons' damping isn't calculated, but taken as 0.1 eV. The transitions between bands are smeared by 0.1 eV, and their lifetimes, which would smooth peaks and dips, are left out.", "A reflectance is a flat surface's at normal incidence, and the colour is that of its mirror reflection in daylight. They and ε are means over polarisations. The film is free-standing and has that mean ε, and the sunlight is AM1.5G. The sphere is far smaller than the wavelength, and a value for a range is a mean over photon energy.", "The lowest plasmon is taken as the first energy at which ε₁ rises through zero with an ε₂ under 2, or under 5 if that zero is sharp. The strongest peak of energy loss can lie far higher. Over 8 eV ε₁ often grazes zero, so the plasmon can be many eV wide, and another zero could have counted. Its energy hasn't been tested against measurement."], "values": {"unscreened_plasma_energy_of_free_electrons_eV": 3.01, "lowest_plasmon_eV": 20.48, "interband_onset_eV": null, "reflectance_percent": {"450 nm": 51, "550 nm": 56, "633 nm": 52, "650 nm": 52}, "permittivity_at_633_nm": {"ε1": 9.0, "ε2": 24}, "interband_ε2": {"0.5 eV": 34, "0.75 eV": 43, "1 eV": 19, "1.25 eV": 20, "1.5 eV": 24, "2 eV": 24, "3 eV": 15, "5 eV": 8.7}, "colour_CIELAB": {"L*": 79, "a*": -4, "b*": 3, "C*": 5}, "sunlight_absorbed_by_an_opaque_piece_percent": 47, "daylight_through_a_10_nm_film_percent": 18, "absorption_of_a_small_sphere_in_water_um2_per_um3": {"400 to 700 nm": 13, "700 to 1350 nm": 4.6}, "mean_interband_ε2_from_800_to_2500_nm": 27}, "structure": {"cell": {"a": 12.074}, "sites": [["Nb", "24e", 0.3167, 0, 0], ["Ir", "4a", 0, 0, 0], ["Ir", "24d", 0, 0.25, 0.25], ["Al", "32f", 0.1198, 0.1198, 0.1198], ["Al", "32f", 0.3377, 0.3377, 0.3377]], "relaxed_in": "r²SCAN", "starting_structure": "a guess, made by putting other elements into another crystal's structure, and relaxing or resizing it with learned potentials"}, "ground_state": {"method": "r²SCAN", "program": "dft", "energy_above_hull_meV_per_atom": 0, "magnetic_order": "none"}, "notes_on_the_results": {"notes": ["The mean ε₁ first rises through zero at 0.52 eV, but with an ε₂ of 41 that is too damped to count as a plasmon. The lowest zero that is sharp, or has little loss, is the plasmon at 20.48 eV.", "Up to 8 eV, the mean ε₂ of the transitions between bands has local peaks of 26 at 2.2 eV, 12 at 4.2 eV and 10 at 5.9 eV. It is already over 1 at 0.3 eV, the lowest energy that is looked at, so no onset is given. A clear window, in which it stays under 1 just above the plasmon, is looked for only where the plasmon lies under 5 eV.", "Between 0.5 and 5 eV, a small sphere of it in water absorbs with its most prominent peak at 4.64 eV, where its cross-section for each volume is 50 μm² per μm³ and ε is 0.39 + 8.0i. The sphere's plasmon needs ε₁ near −3.5 and a small ε₂."]}, "run_times": {"this_property": ["r²SCAN single point with independent-particle optics (29 atoms, 5×5×5 k-mesh, 322 bands, k·p interpolation between the k-points): 72 s on 4 vCPUs (AMD EPYC)."]}}